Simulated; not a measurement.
{"formula": "Am2Ti2O7", "space_group": "Cmc2_1", "property": "orbital make-up of the electronic states", "method": {"name": "r²SCAN, with Löwdin's projections of the states", "program": "our DFT code", "known_error": "In our tests on 61 crystals, our DFT code and VASP agreed within 0.05 eV on a centre and 1 point on a share nine times in ten, but another choice of orbitals often changes a share by 10 to 60% of itself, and typically moves a centre by 0.1 eV, or by 0.3 for an early metal's d and 0.7 for a metal's p."}, "notes": ["Our DFT code projects the states on free atoms' orbitals, made orthogonal by Löwdin's method, and our own script averages over energy, so counts and shares are approximate.", "A shell's centre is the mean energy of the middle 80% of its filled states, over all its element's atoms, and its marks are the means around their 10% and 90% points. Its count includes its share of the bonds, so a formally empty shell has one too.", "What a shell has below the lowest energy that is counted, as in the 2s bands of N, O and F, is left out, so its count can be short.", "Energies are from the valence-band top, and states are counted down to −12 eV. A shell may have gaps between its marks, so its centre is a mean and needn't be a level. Weight in a distant band can pull a mark far out, and the centre too.", "In reality the 5f states of Am are much changed by spin–orbit coupling and by correlation, which are left out, so their figures are only a rough guide.", "The shares of the highest filled and the lowest empty state are means over any states that are degenerate with them. Those within 0.3 eV can differ, since a flatter band nearby can outweigh that state.", "The rest of the states lies in shells that aren't named, such as most elements' outer s, or in no orbital, as between the atoms. Most metals' empty p shells aren't projected on, so their neighbours' counts and shares take in part of that weight.", "The d shell of Am is wide enough to take in part of the neighbours' states, so its weight in the filled states can be too high.", "The remaining notes are on the crystal's structure and ground state.", "Nearly all the compounds of Am from which the hull is built are copies of like elements' compounds, so a missing competing phase is likelier than usual.", "A partly filled 5f shell has several states in r²SCAN, and a calculation can end in one that is up to 0.1 eV per atom above the lowest, with another gap and another ranking of the magnetic orders. In our tests against measurement, r²SCAN bound trivalent americium too weakly, by about 0.8 eV for each Am atom, and tetravalent by 0.4. So it can make americium divalent where it really isn't.", "The ground state's moments on americium are the spins alone, without the orbital moments that spin–orbit coupling brings. In trivalent americium, the usual kind, the orbital moment cancels the spin, so americium may really have no moment.", "r²SCAN puts the filled 5f levels of americium too high and the empty ones too low, so the real gap may be much wider than r²SCAN's, as it was by 1.5 to 2 eV in our tests of three dioxides.", "The ground state's two gaps alone don't show whether spin–orbit coupling has inverted the bands.", "With spin–orbit coupling a gap in r²SCAN is usually too narrow, unless the bands are inverted, so it needn't be nearer the real one than the gap without.", "r²SCAN can choose the wrong magnetic order, or give one to a crystal that really has none."], "caution": "The crystal's structure or ground state is in some doubt; see the notes after the results.", "values": {"filled_shells": {"Am 6d": {"electrons_per_atom": 1.1, "centre_eV": -4.97, "lower_mark_eV": -6.2, "upper_mark_eV": -3.1}, "Am 5f": {"electrons_per_atom": 6.2, "centre_eV": -0.94, "lower_mark_eV": -2.7, "upper_mark_eV": -0.4}, "Ti 3d": {"electrons_per_atom": 2.0, "centre_eV": -5.06, "lower_mark_eV": -6.2, "upper_mark_eV": -3.1}, "O 2p": {"electrons_per_atom": 4.8, "centre_eV": -4.25, "lower_mark_eV": -6.0, "upper_mark_eV": -2.7}}, "shares_within_0.3_eV_of_the_valence_band_top_percent": {"Am 5f": 82, "O 2p": 13, "Ti 3d": 3, "Am 6d": 1, "the rest": 1}, "shares_within_0.3_eV_of_the_conduction_band_bottom_percent": {"Am 5f": 82, "O 2p": 11, "Ti 3d": 3, "Am 6d": 1, "the rest": 3}, "shares_of_the_highest_filled_state_percent": {"Am 5f": 77, "O 2p": 18, "Ti 3d": 3, "the rest": 2}, "shares_of_the_lowest_empty_state_percent": {"Am 5f": 85, "Ti 3d": 6, "O 2p": 5, "Am 6d": 1, "the rest": 3}, "other_spins_edge_below_the_valence_band_top_eV": 2.25, "other_spins_edge_above_the_conduction_band_bottom_eV": 0.66, "top_and_bottom_have_opposite_spins": false}, "structure": {"cell": {"a": 3.869, "b": 25.35, "c": 5.476}, "sites": [["Am", "4a", 0, 0.0527, 0.0852], ["Am", "4a", 0, 0.2056, 0.5], ["Ti", "4a", 0, 0.338, 0.5459], ["Ti", "4a", 0, 0.4397, 0.0754], ["O", "4a", 0, 0.0472, 0.6028], ["O", "4a", 0, 0.1532, 0.0881], ["O", "4a", 0, 0.2794, 0.763], ["O", "4a", 0, 0.2972, 0.2746], ["O", "4a", 0, 0.381, 0.8994], ["O", "4a", 0, 0.4096, 0.4046], ["O", "4a", 0, 0.4853, 0.7882]], "relaxed_in": "r²SCAN", "starting_structure": "a guess, made by putting other elements into another crystal's structure, with its cell estimated from like compounds, by learned potentials and a fit to DFT's volumes"}, "ground_state": {"method": "r²SCAN", "program": "our DFT code", "energy_above_hull_meV_per_atom": 0, "magnetic_order": "ferromagnetic", "kind_of_order_is_decided_in_this_method": false}, "notes_on_the_results": {"notes": ["The remaining notes are on the crystal's structure and ground state.", "The crystal's relaxation moved far from the starting structure.", "The magnetic order is undecided, since the lowest states are too close to rank with confidence.", "The gap depends on the order: in r²SCAN and on the same k-points, another state, with opposed spins and no net moment, has a gap that is 0.08 eV wider."]}, "run_times": {"this_property": ["Our DFT code, r²SCAN single point with density of states (22 atoms, 384 k-points, 2,250-point k-mesh for the density of states, spin-polarised): 15 min on 16 vCPUs (Intel Xeon)."]}}